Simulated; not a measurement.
{"formula": "Li2SeO4·H2O", "space_group": "P2_1", "property": "Bader charges", "method": {"name": "r²SCAN, with Bader's analysis of the density", "program": "our DFT code", "known_error": "In our tests on over 100 crystals, our DFT code's and VASP's mean charges of an element differed by 0.01 e in the median, and by about 0.3 e at most, in perchlorates, where our DFT code's match a calculation with all the electrons."}, "notes": ["Sites are numbered by element in the order of the structure's list, and are given only where an element's atoms differ by 0.05 e or more.", "A Bader charge is not an oxidation state: in a salt it's usually smaller, and in an alloy it also counts how the atoms share the space.", "Our own script averages the atoms' charges, and gives any maximum of the density on a bond between two like atoms of a non-metal or metalloid to those atoms.", "The remaining notes are on the crystal's structure and ground state.", "The gap in r²SCAN is typically 20 to 30% too narrow, by our tests."], "values": {"mean_charges_e": {"Li": 0.91, "H": 0.63, "Se": 3.01, "O": -1.21}, "charges_of_unlike_sites_e": {"O1": -1.22, "O2": -1.21, "O3": -1.21, "O4": -1.26, "O5": -1.17}, "mean_basin_volumes_Å3": {"Li": 3.1, "H": 2.2, "Se": 8.2, "O": 18.5}}, "structure": {"cell": {"a": 5.568, "b": 4.955, "c": 8.501, "beta": 107.4}, "sites": [["Li", "2a", 0.058, 0, 0.3989], ["Li", "2a", 0.1823, 0.4905, 0.0023], ["H", "2a", 0.4462, 0.0901, 0.3113], ["H", "2a", 0.4775, 0.1834, 0.4863], ["Se", "2a", 0.2175, 0.9916, 0.7931], ["O", "2a", 0.0564, 0.8702, 0.6121], ["O", "2a", 0.1089, 0.8613, 0.9366], ["O", "2a", 0.1736, 0.3209, 0.7909], ["O", "2a", 0.4163, 1.0303, 0.4127], ["O", "2a", 0.4862, 0.4131, 0.1726]], "relaxed_in": "r²SCAN", "starting_structure": "a calculated one from the Materials Project"}, "ground_state": {"method": "r²SCAN", "program": "our DFT code", "energy_above_hull_meV_per_atom": 6, "magnetic_order": "none"}, "run_times": {"this_property": ["Our DFT code, r²SCAN single point with Bader charges (20 atoms, 200 k-points): 14 s on 16 vCPUs (AMD EPYC)."]}}